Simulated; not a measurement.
{"material": "amorphous Hf₇₄Ti₁₄La₁₂ oxide", "nominal_atomic_percent": {"Hf": 25.17, "La": 4.08, "O": 65.99, "Ti": 4.76}, "how_its_cells_were_made": "The learned potential PET-MAD-S 1.6 cooled 6 melts of about 100 atoms (starting temperature 4200 to 4400 K) at 92 to 97 K/ps, with its pressure corrected to DFT's, to 45% of their starting temperature, and then to 300 K in a few ps. VASP, in r²SCAN+rVV10 without spin, then relaxed each glass's atoms and volume at 0 K. Springs kept the hot anions from pairing. So fast a quench leaves more disorder than a real glass has, and the composition may really crystallise or unmix.", "cell": "Number 2 of 6. One cell's values scatter about the glass's.", "atoms_in_the_cell": {"Hf": 25, "La": 4, "O": 66, "Ti": 5}, "structure": {"method": "A learned potential's quench, last relaxed in r²SCAN+rVV10 by our DFT code.", "cubic_cell_side_angstrom": 10.731, "positions_angstrom": {"Hf": [[2.41, 1.89, 0.95], [4.2, 9.83, 0.85], [2.59, 3.75, 3.54], [9.74, 0.28, 10.69], [7.75, 4.49, 2.74], [3.42, 7.29, 9.14], [5.37, 5.84, 4.94], [0.71, 3.34, 9.56], [4.79, 4.79, 1.29], [0.15, 5.72, 1.69], [2.34, 5.11, 6.34], [7.46, 7.2, 7.92], [8.27, 1.91, 4.62], [2.45, 7.33, 3.33], [6.99, 0.76, 1.84], [6.71, 9.91, 9.51], [0.74, 8.28, 0.02], [7.22, 9.27, 4.95], [3.86, 10.41, 3.86], [0.2, 2.13, 6.3], [4.66, 1.84, 9.23], [8.03, 4.08, 10.18], [5.25, 4.96, 8.69], [9.66, 9.84, 7.34], [10.6, 6.1, 8.09]], "La": [[2.31, 10.4, 8.26], [0.22, 10.07, 3.6], [9.59, 6.75, 4.79], [7.65, 7.61, 1.14]], "O": [[4.86, 9.88, 8.56], [9.07, 6.03, 2.64], [2.84, 0.26, 2.09], [9.97, 7.0, 0.32], [2.78, 8.8, 10.35], [10.51, 2.0, 8.32], [1.35, 7.0, 9.13], [5.74, 0.67, 0.13], [8.43, 2.05, 10.18], [9.84, 4.71, 9.43], [1.31, 2.34, 2.74], [5.44, 10.48, 2.53], [5.86, 5.44, 3.02], [3.22, 8.42, 7.36], [0.76, 6.32, 6.26], [8.57, 0.77, 6.57], [3.77, 1.21, 7.28], [7.08, 9.21, 7.32], [2.69, 2.87, 9.79], [6.92, 5.04, 0.94], [6.44, 1.12, 8.43], [5.36, 7.29, 8.27], [3.44, 5.63, 7.9], [3.31, 0.6, 10.31], [6.53, 2.53, 5.71], [7.61, 8.13, 3.47], [3.79, 8.52, 2.46], [7.02, 2.56, 2.79], [5.66, 8.69, 0.17], [7.63, 0.19, 3.83], [7.78, 8.19, 9.58], [9.59, 7.85, 7.75], [0.01, 9.72, 1.21], [5.5, 3.51, 10.2], [9.21, 3.98, 1.16], [9.21, 3.2, 6.13], [4.71, 3.3, 7.74], [0.59, 0.06, 6.66], [9.37, 3.37, 3.54], [2.3, 9.32, 4.38], [7.56, 5.0, 4.75], [4.29, 5.91, 10.41], [3.44, 6.57, 5.05], [7.11, 5.68, 9.25], [1.1, 5.16, 3.49], [8.64, 10.65, 8.95], [1.64, 3.31, 5.48], [8.74, 5.72, 7.02], [6.22, 7.52, 5.74], [7.58, 3.46, 8.22], [4.05, 4.12, 5.2], [9.23, 9.1, 5.43], [6.08, 5.22, 6.79], [0.2, 9.78, 9.32], [3.79, 3.08, 1.85], [3.79, 1.61, 4.54], [1.65, 7.04, 1.36], [0.47, 1.69, 0.23], [3.41, 5.45, 2.6], [5.16, 9.85, 5.4], [9.29, 1.19, 1.92], [10.22, 1.28, 4.64], [0.42, 7.73, 3.48], [7.97, 10.11, 0.68], [1.1, 4.36, 7.84], [0.96, 4.08, 0.82]], "Ti": [[8.13, 1.68, 8.2], [7.7, 4.27, 6.48], [10.28, 2.7, 2.07], [5.01, 8.82, 7.04], [4.65, 2.36, 6.03]]}}, "density": {"method": "The volume that VASP's r²SCAN+rVV10 gave after the learned potential's quench.", "known_error": "It was 4% from the measured density (root mean square) in 45 oxide glasses and dense films.", "g_per_cm3": 8.48}, "thermal_conductivity": {"method": "Calculated by the harmonic theory of Allen and Feldman, in r²SCAN+rVV10 without spin, by our plane-wave PAW DFT code. That relaxed the cell's atoms again at its volume, to 0.003 eV/Å, and found its force constants by perturbation theory, at 500 eV and Γ. They were interpolated to 4×4×4 wavevectors, with the long-ranged forces of the Born charges. A mode's diffusivity sums its couplings to the others by the heat flux, and we gave that sum's delta function a Gaussian's standard deviation of 1.1 meV, which is four spacings of the lower half of the modes. The modes have Bose–Einstein statistics, and the structure is frozen at every temperature. Anharmonicity, the long free paths of sound waves, any electrons' heat and a film's interfaces are left out.", "known_error": "It usually reads low, and it failed its check on films. For about 55 bulk oxide glasses at room temperature, it gave a median 0.8 of the measured value, and 0.65 to 1.1 for eight in ten. About a quarter of those were measured as diffusivities, which we multiplied by our own heat capacities. For 19 oxide and nitride films the median was 0.8 too, but that range was 0.5 to 1.6, and it predicted the changes between one laboratory's films no better than assuming none. In–Zn and In–Ga–Zn oxides read 0.45 to 0.75, and no oxide of Hf or Zr could be checked. Other temperatures are nearly unchecked, and the cold values can be much lower still, as Si₃N₄'s was at 100 K.", "at_300_k_w_per_m_k": 0.823, "along_x_y_and_z_at_300_k_w_per_m_k": [0.776, 0.83, 0.863], "by_temperature_w_per_m_k": {"100 K": 0.402, "150 K": 0.557, "200 K": 0.675, "250 K": 0.761, "300 K": 0.823, "400 K": 0.901, "500 K": 0.944, "600 K": 0.97}}, "dielectric_response": {"method": "Perturbation theory in r²SCAN+rVV10 by our DFT code, on a shifted 2×2×2 mesh, with the ions' part from the harmonic modes at Γ. One soft mode can dominate that part in a cell.", "known_error": "These weren't themselves checked against measurements. In 356 oxide cells both constants were a median 2% above those of a method in VASP, whose static constant erred by about 25% against measured oxides. That one was 1.6 to 1.8 times too high for five of nine films with much La or Zr, and only 0.4 to 0.6 of the four highest measured constants, those of Nb₂O₅, SrTa₂O₆, LaLuO₃ and a bismuth borate.", "electronic_dielectric_constant": 4.6, "static_dielectric_constant": 22.9, "mean_born_charges_e": {"Hf": 5.04, "La": 4.45, "O": -2.54, "Ti": 4.84}}, "run_times": ["r²SCAN+rVV10 relaxation, perturbation theory with a field and Allen–Feldman sums in our DFT code (100 atoms): 837 s on 16 vCPUs (AMD EPYC)."]}